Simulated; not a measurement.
{"formula": "Co3Ga", "space_group": "Immm", "property": "relaxed structure and formation energy", "method": {"name": "r²SCAN", "program": "dft", "known_error": "On magnetic metals in our tests, it missed measured formation enthalpies by 0.08 eV per atom and volumes by 2% on average. Its competing phases and elements may have used any of our builds. Put on one zero, their energies agreed within 0.13 meV per atom in nine of ten, but about one magnetic run in fifty ended in another state."}, "notes": ["The hull is built from a list of measured and predicted phases of these elements, in the same method. Most of those were relaxed by a learned potential and then loosely by DFT, which in a few left the potential's cell as it was.", "In our tests the cohesive energies of 22 transition metals missed by 0.4 eV per atom on average, and a compound carries its elements' errors in proportion.", "The states at the Fermi level are averaged over about 0.1 eV.", "A label such as Co1 counts that element's sites, in the structure's order.", "The formation energy is relative to ferromagnetic fcc Co (lower in r²SCAN than its usual form) and α-Ga.", "r²SCAN puts the magnetic metals Cr, Fe and Co too low in energy beside many of their compounds, so one that has been made can seem unstable, most of all where that element is among its competing phases. In our tests, the formation energies of CoSb, Co₂P, Zr₂Co, HfCo₂, FeGe, FeSi and Cr₃Si lay about 0.1 to 0.2 eV per atom above measured ones, but those of Pt's alloys with Cr or Fe (CrPt₃, FePt, FePt₃ and Fe₃Pt) lay about as far below.", "r²SCAN can give a metal moments that are too large, or that the real one lacks, and can choose the wrong order."], "caution": "Some of these results are doubtful; see the notes after them.", "structure": {"cell": {"a": 2.897, "b": 3.969, "c": 8.017}, "sites": [["Co", "2a", 0, 0, 0], ["Co", "4j", 0.5, 0, 0.2442], ["Ga", "2c", 0.5, 0.5, 0]], "relaxed_in": "r²SCAN", "before_relaxation": {"source": "a calculated one from the Alexandria database", "space_group": "Imm2", "cell": {"a": 2.64, "b": 8.228, "c": 4.253}, "sites": [["Co", "2a", 0, 0, 0], ["Co", "4d", 0, 0.2559, 0.3623], ["Ga", "2b", 0, 0.5, 0.9924]]}}, "values": {"formation_energy_eV_per_atom": -0.086, "energy_above_hull_meV_per_atom": 9, "cohesive_energy_eV_per_atom": 4.34, "band_gap_eV": 0.0, "states_at_fermi_level_per_eV_per_atom": 0.6, "unenhanced_sommerfeld_coefficient_mJ_per_K2_per_mol_of_atoms": 1.42, "density_g_per_cm3": 8.88, "volume_Å3_per_atom": 11.52, "magnetic_order": "ferromagnetic", "kind_of_order_is_decided_in_this_method": true, "net_moment_μB_per_formula_unit": 5.18, "dimensions_of_bonding": 3, "is_polar": false, "nearest_neighbours_Å": {"Co–Co": 2.44, "Co–Ga": 2.46}, "neighbours": {"Co1": "10 Co (4 at 2.44, 4 at 2.85 and 2 at 2.90 Å) and 4 Ga at 2.46 Å", "Co2": "10 Co (6 at 2.44 to 2.46 and 4 at 2.85 to 2.90 Å) and 4 Ga (2 at 2.51 and 2 at 2.79 Å)", "Ga": "12 Co (4 at 2.46, 4 at 2.51 and 4 at 2.79 Å) and 2 Ga at 2.90 Å"}, "lowest_mixture_of_other_formulas": [{"formula": "CoGa", "space_group": "Pm-3m", "share_of_atoms": 0.5, "formation_energy_eV_per_atom": -0.189, "structure_is_from": "the Materials Project"}, {"formula": "Co", "share_of_atoms": 0.5}], "energy_above_that_mixture_meV_per_atom": 9}, "notes_on_the_results": {"notes": ["DFT reaches this structure both by itself and after a learned potential has taken the relaxation's first steps. No distortion of lower symmetry was looked for, except any that an order of spins or orbitals brings, so the crystal may be unstable against one.", "The crystal's relaxation began in space group Imm2 with 4 atoms in the primitive cell, and ended within 0.03 Å of the higher symmetry of space group Immm.", "Another structure of this formula, one built by analogy with a form of Fe₃Ga, in space group Fm-3m, lies 2 meV per atom above the crystal, which counts as a tie, and has nearly the same volume."]}, "run_times": {"relaxation_and_ground_state": ["The learned potential PET-OMat, first guess at the structure, which DFT may not use (4 atoms): 14 s on 4 vCPUs (AMD EPYC).", "r²SCAN single point, 14 runs: from 6 s (4 atoms, 1,024 k-points, light settings) to 22 s (4 atoms, 960 k-points, spin-polarised, light settings) on 4 vCPUs (AMD EPYC), summing to 3.4 min.", "r²SCAN single point, 7 runs (8 atoms, 512 k-points, spin-polarised, light settings): 8 to 19 s each on 16 vCPUs (AMD EPYC), summing to 81 s.", "r²SCAN relaxation, 8 runs (spin-polarised): from 12 s (4 atoms, 960 k-points, 4 steps) to 44 s (4 atoms, 5,184 k-points, 6 steps) on 16 vCPUs (AMD EPYC), summing to 3.2 min.", "r²SCAN relaxation, 2 runs (4 atoms, 320 k-points, spin-polarised): 13 s (2 steps) and 18 s (7 steps) on 4 vCPUs (AMD EPYC).", "r²SCAN single point with band energies (4 atoms, 5,184 k-points, bands at 656 k-points, spin-polarised): 21 s on 16 vCPUs (AMD EPYC).", "Together these used 95 vCPU-minutes."]}}